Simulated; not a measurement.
{"formula": "La2MgZrO6", "space_group": "P2_1/c", "property": "infrared spectrum", "method": {"name": "r²SCAN, from the harmonic vibrations at Γ and the Born charges", "program": "dft", "known_error": "In our tests of r²SCAN on 200 measured infrared and Raman lines of 41 crystals, half of the frequencies were within 1.6% and nine in ten within 7%, soft ones worst, but no intensity was compared with a measurement."}, "notes": ["By symmetry, the optical modes are 12Ag + 12Bg, seen in Raman spectra alone; and 17Au + 16Bu, seen in infrared spectra alone.", "Only a few kinds of bond are examined in naming a mode's motion, so it may also stretch others.", "The lines are at their harmonic, transverse frequencies. Stability away from Γ wasn't calculated. Intensities are areas, averaged over directions and for a mole of the formula as it's written. A relative one has the largest as 100, and is null where symmetry forbids the line. Brackets give the direction of the field that is absorbed. Only the main shares of the kinetic energy are given.", "The remaining notes are on the crystal's structure and ground state.", "The gap in r²SCAN is typically 20 to 30% too narrow, by our tests."], "caution": "Some of these results are doubtful; see the notes after them.", "structure": {"cell": {"a": 5.671, "b": 5.784, "c": 9.856, "beta": 124.85}, "sites": [["La", "4e", 0.2377, 0.0435, 0.7488], ["Mg", "2a", 0, 0, 0], ["Zr", "2d", 0.5, 0, 0.5], ["O", "4e", 0.1548, 0.2035, 0.4498], ["O", "4e", 0.2432, 0.7061, 0.4471], ["O", "4e", 0.348, 0.0315, 0.2507]], "relaxed_in": "r²SCAN", "starting_structure": "a calculated one from the Alexandria database"}, "values": {"infrared_active_lines": 33, "strongest_line_cm-1": 155, "its_intensity_km_per_mol": 886, "total_intensity_km_per_mol": 9835, "highest_polar_longitudinal_frequency_cm-1": 647, "lines": [{"frequency_cm-1": 87, "symmetry": "Au (∥ b)", "relative_intensity": 1, "raman_active": false, "kinetic_energy": "La 78%"}, {"frequency_cm-1": 98, "symmetry": "Bu (⊥ b)", "relative_intensity": 1, "raman_active": false, "kinetic_energy": "La 75%, Zr 22%"}, {"frequency_cm-1": 100, "symmetry": "Au (∥ b)", "relative_intensity": 0, "raman_active": false, "kinetic_energy": "La 83%"}, {"frequency_cm-1": 100, "symmetry": "Ag", "relative_intensity": null, "raman_active": true, "kinetic_energy": "La 94%"}, {"frequency_cm-1": 111, "symmetry": "Bg", "relative_intensity": null, "raman_active": true, "kinetic_energy": "La 98%"}, {"frequency_cm-1": 119, "symmetry": "Ag", "relative_intensity": null, "raman_active": true, "kinetic_energy": "La 63%, O 37%"}, {"frequency_cm-1": 125, "symmetry": "Ag", "relative_intensity": null, "raman_active": true, "kinetic_energy": "La 94%"}, {"frequency_cm-1": 139, "symmetry": "Bu (⊥ b)", "relative_intensity": 83, "raman_active": false, "kinetic_energy": "O 57%, La 29%"}, {"frequency_cm-1": 140, "symmetry": "Bg", "relative_intensity": null, "raman_active": true, "kinetic_energy": "La 94%"}, {"frequency_cm-1": 155, "symmetry": "Bg", "relative_intensity": null, "raman_active": true, "kinetic_energy": "La 83%, O 17%"}, {"frequency_cm-1": 155, "symmetry": "Bu (⊥ b)", "relative_intensity": 100, "raman_active": false, "kinetic_energy": "O 46%, La 34%, Zr 16%"}, {"frequency_cm-1": 157, "symmetry": "Au (∥ b)", "relative_intensity": 61, "raman_active": false, "kinetic_energy": "O 39%, La 28%, Zr 27%"}, {"frequency_cm-1": 168, "symmetry": "Bg", "relative_intensity": null, "raman_active": true, "kinetic_energy": "O 91%"}, {"frequency_cm-1": 169, "symmetry": "Au (∥ b)", "relative_intensity": 35, "raman_active": false, "kinetic_energy": "O 51%, La 30%"}, {"frequency_cm-1": 178, "symmetry": "Bu (⊥ b)", "relative_intensity": 6, "raman_active": false, "kinetic_energy": "Zr 46%, O 21%, La 21%"}, {"frequency_cm-1": 193, "symmetry": "Au (∥ b)", "relative_intensity": 4, "raman_active": false, "kinetic_energy": "Zr 72%, O 26%"}, {"frequency_cm-1": 196, "symmetry": "Ag", "relative_intensity": null, "raman_active": true, "kinetic_energy": "O 58%, La 42%"}, {"frequency_cm-1": 212, "symmetry": "Bg", "relative_intensity": null, "raman_active": true, "kinetic_energy": "O 98%"}, {"frequency_cm-1": 239, "symmetry": "Au (∥ b)", "relative_intensity": 14, "raman_active": false, "kinetic_energy": "O 62%, Zr 23%"}, {"frequency_cm-1": 249, "symmetry": "Au (∥ b)", "relative_intensity": 4, "raman_active": false, "kinetic_energy": "O 66%, Mg 19%"}, {"frequency_cm-1": 250, "symmetry": "Bu (⊥ b)", "relative_intensity": 25, "raman_active": false, "kinetic_energy": "O 71%, Mg 20%"}, {"frequency_cm-1": 264, "symmetry": "Bu (⊥ b)", "relative_intensity": 57, "raman_active": false, "kinetic_energy": "O 50%, Zr 42%"}, {"frequency_cm-1": 267, "symmetry": "Ag", "relative_intensity": null, "raman_active": true, "kinetic_energy": "O 98%"}, {"frequency_cm-1": 270, "symmetry": "Au (∥ b)", "relative_intensity": 78, "raman_active": false, "kinetic_energy": "O 53%, Zr 32%"}, {"frequency_cm-1": 278, "symmetry": "Bu (⊥ b)", "relative_intensity": 67, "raman_active": false, "kinetic_energy": "Zr 51%, O 34%"}, {"frequency_cm-1": 298, "symmetry": "Ag", "relative_intensity": null, "raman_active": true, "kinetic_energy": "O 96%"}, {"frequency_cm-1": 302, "symmetry": "Au (∥ b)", "relative_intensity": 15, "raman_active": false, "kinetic_energy": "Mg 45%, O 37%, Zr 17%"}, {"frequency_cm-1": 305, "symmetry": "Bg", "relative_intensity": null, "raman_active": true, "kinetic_energy": "O 94%"}, {"frequency_cm-1": 313, "symmetry": "Au (∥ b)", "relative_intensity": 12, "raman_active": false, "kinetic_energy": "O 68%, Zr 18%"}, {"frequency_cm-1": 316, "symmetry": "Bu (⊥ b)", "relative_intensity": 99, "raman_active": false, "kinetic_energy": "O 69%"}, {"frequency_cm-1": 319, "symmetry": "Au (∥ b)", "relative_intensity": 25, "raman_active": false, "kinetic_energy": "O 56%, Mg 40%"}, {"frequency_cm-1": 325, "symmetry": "Bu (⊥ b)", "relative_intensity": 55, "raman_active": false, "kinetic_energy": "O 66%, Mg 18%"}, {"frequency_cm-1": 334, "symmetry": "Ag", "relative_intensity": null, "raman_active": true, "kinetic_energy": "O 99%"}, {"frequency_cm-1": 339, "symmetry": "Bu (⊥ b)", "relative_intensity": 89, "raman_active": false, "kinetic_energy": "Mg 53%, O 35%", "motion": "stretches Mg–O"}, {"frequency_cm-1": 343, "symmetry": "Bu (⊥ b)", "relative_intensity": 61, "raman_active": false, "kinetic_energy": "Mg 81%", "motion": "stretches Mg–O"}, {"frequency_cm-1": 348, "symmetry": "Au (∥ b)", "relative_intensity": 45, "raman_active": false, "kinetic_energy": "Mg 87%", "motion": "stretches Mg–O"}, {"frequency_cm-1": 353, "symmetry": "Bg", "relative_intensity": null, "raman_active": true, "kinetic_energy": "O 94%"}, {"frequency_cm-1": 369, "symmetry": "Bu (⊥ b)", "relative_intensity": 16, "raman_active": false, "kinetic_energy": "Mg 68%, O 24%", "motion": "stretches Mg–O"}, {"frequency_cm-1": 394, "symmetry": "Au (∥ b)", "relative_intensity": 17, "raman_active": false, "kinetic_energy": "O 51%, Mg 35%"}, {"frequency_cm-1": 403, "symmetry": "Bg", "relative_intensity": null, "raman_active": true, "kinetic_energy": "O 99%"}, {"frequency_cm-1": 404, "symmetry": "Ag", "relative_intensity": null, "raman_active": true, "kinetic_energy": "O 100%"}, {"frequency_cm-1": 408, "symmetry": "Ag", "relative_intensity": null, "raman_active": true, "kinetic_energy": "O 100%"}, {"frequency_cm-1": 440, "symmetry": "Bu (⊥ b)", "relative_intensity": 2, "raman_active": false, "kinetic_energy": "O 89%"}, {"frequency_cm-1": 449, "symmetry": "Au (∥ b)", "relative_intensity": 5, "raman_active": false, "kinetic_energy": "O 86%", "motion": "stretches Mg–O"}, {"frequency_cm-1": 471, "symmetry": "Bg", "relative_intensity": null, "raman_active": true, "kinetic_energy": "O 100%"}, {"frequency_cm-1": 483, "symmetry": "Ag", "relative_intensity": null, "raman_active": true, "kinetic_energy": "O 100%", "motion": "stretches Zr–O"}, {"frequency_cm-1": 494, "symmetry": "Bu (⊥ b)", "relative_intensity": 5, "raman_active": false, "kinetic_energy": "O 93%", "motion": "stretches Zr–O"}, {"frequency_cm-1": 494, "symmetry": "Ag", "relative_intensity": null, "raman_active": true, "kinetic_energy": "O 100%", "motion": "stretches Zr–O"}, {"frequency_cm-1": 501, "symmetry": "Au (∥ b)", "relative_intensity": 45, "raman_active": false, "kinetic_energy": "O 94%", "motion": "stretches Zr–O"}, {"frequency_cm-1": 508, "symmetry": "Bu (⊥ b)", "relative_intensity": 41, "raman_active": false, "kinetic_energy": "O 94%", "motion": "stretches Zr–O"}, {"frequency_cm-1": 510, "symmetry": "Bg", "relative_intensity": null, "raman_active": true, "kinetic_energy": "O 100%"}, {"frequency_cm-1": 516, "symmetry": "Au (∥ b)", "relative_intensity": 3, "raman_active": false, "kinetic_energy": "O 92%", "motion": "stretches Zr–O"}, {"frequency_cm-1": 532, "symmetry": "Bu (⊥ b)", "relative_intensity": 38, "raman_active": false, "kinetic_energy": "O 94%", "motion": "stretches Zr–O"}, {"frequency_cm-1": 555, "symmetry": "Au (∥ b)", "relative_intensity": 3, "raman_active": false, "kinetic_energy": "O 80%", "motion": "stretches Zr–O"}, {"frequency_cm-1": 601, "symmetry": "Bg", "relative_intensity": null, "raman_active": true, "kinetic_energy": "O 98%", "motion": "stretches Zr–O and Mg–O"}, {"frequency_cm-1": 669, "symmetry": "Bg", "relative_intensity": null, "raman_active": true, "kinetic_energy": "O 100%", "motion": "stretches Zr–O"}, {"frequency_cm-1": 678, "symmetry": "Ag", "relative_intensity": null, "raman_active": true, "kinetic_energy": "O 100%", "motion": "stretches Zr–O"}]}, "ground_state": {"method": "r²SCAN", "program": "dft", "energy_above_hull_meV_per_atom": 4, "magnetic_order": "none"}, "notes_on_the_results": {"notes": ["The second strongest line, at 316 cm⁻¹, is 99% as strong as the strongest, so a small error could make them change places.", "The Born charges, as means over directions and each element's atoms, are 4.18 for La, 2.31 for Mg, 4.92 for Zr and −2.60 for O. A line's dipole needn't follow from the mean Born charges, since their principal values run from −3.37 to −1.95 for O."]}, "run_times": {"this_property": ["r²SCAN DFPT Γ-point phonons, permittivity and Born charges with their ground state (20 atoms, 36 k-points, further k-points of its own for the field's response): 30 s on 16 vCPUs (AMD EPYC)."]}}